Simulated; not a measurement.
{"formula": "C10H14B2Cl4MnN2O4", "space_group": "P-1", "property": "relaxed structure and formation energy", "method": {"name": "r²SCAN+rVV10", "program": "dft", "known_error": "On molecular and organic crystals with hydrogen in our tests, none with a Hubbard U, it put 14 formation energies 0.1 eV per atom below their measured enthalpies, and made volumes 5% too small, on average. Its competing phases and elements may have used one too. Put on one zero, their energies agreed within 0.13 meV per atom in nine of ten, but about one magnetic run in fifty ended in another state."}, "notes": ["The hull is built from a list of measured and predicted phases of these elements, in the same method. Most of those were relaxed by a learned potential and then loosely by DFT, which in a few left the potential's cell as it was.", "In our tests the cohesive energies of 22 transition metals missed by 0.4 eV per atom on average, and a compound carries its elements' errors in proportion.", "The formation energy leaves out zero-point energy, which matters with so much hydrogen, and in our tests those of compounds rich in N–H bonds lay 0.06 to 0.19 eV per atom below their measured enthalpies.", "An organic compound can lie far above the hull and still keep, since its bonds change only over high barriers.", "The groups are judged by their atoms' distances, and leave out bonds to metals.", "A label such as H1 counts that element's sites, in the structure's order.", "Our list of phases has no other structure of this formula, so none was compared.", "Its gap is called direct or indirect in the zone of the magnetic cell, which is 4 times as large as the crystal's primitive cell and folds its bands.", "Without a U, the gap in r²SCAN+rVV10 of a compound with moments on an open d shell can be several times too narrow.", "r²SCAN+rVV10 can choose the wrong magnetic order, or give one to a crystal that really has none."], "structure": {"cell": {"a": 3.678, "b": 7.844, "c": 13.992, "alpha": 84.79, "beta": 81.95, "gamma": 79.9}, "sites": [["N", "2i", 0.4796, 0.3816, 0.7826], ["H", "2i", 0.0509, 0.0438, 0.309], ["H", "2i", 0.1118, 0.1102, 0.5451], ["H", "2i", 0.3057, 0.5137, 0.4508], ["H", "2i", 0.325, 0.2258, 0.2009], ["H", "2i", 0.4069, 0.2774, 0.827], ["H", "2i", 0.5075, 0.7559, 0.3369], ["H", "2i", 0.4759, 0.5213, 0.9006], ["Mn", "1a", 0, 0, 0], ["B", "2i", 0.1855, 0.1925, 0.4078], ["C", "2i", 0.303, 0.3469, 0.3361], ["C", "2i", 0.356, 0.499, 0.3738], ["C", "2i", 0.3605, 0.3386, 0.2357], ["C", "2i", 0.4639, 0.6345, 0.3131], ["C", "2i", 0.4725, 0.4767, 0.1774], ["O", "2i", 0.0682, 0.0524, 0.3782], ["O", "2i", 0.2005, 0.2055, 0.5029], ["Cl", "2i", 0.0913, 0.0398, 0.8148], ["Cl", "2i", 0.397, 0.2248, 0.0029]], "relaxed_in": "r²SCAN+rVV10", "before_relaxation": {"source": "a measured one from the Crystallography Open Database", "space_group": "P-1", "cell": {"a": 3.728, "b": 7.885, "c": 14.104, "alpha": 84.92, "beta": 82.68, "gamma": 81.8}, "sites": [["N", "2i", 0.4876, 0.3779, 0.784], ["H", "2i", 0.0884, 0.0552, 0.3178], ["H", "2i", 0.1279, 0.1223, 0.5323], ["H", "2i", 0.3182, 0.5122, 0.4387], ["H", "2i", 0.3258, 0.2382, 0.2078], ["H", "2i", 0.421, 0.291, 0.817], ["H", "2i", 0.4931, 0.7401, 0.3368], ["H", "2i", 0.4996, 0.5283, 0.8902], ["Mn", "1a", 0, 0, 0], ["B", "2i", 0.182, 0.1941, 0.4064], ["C", "2i", 0.2991, 0.3484, 0.3351], ["C", "2i", 0.3541, 0.5019, 0.3714], ["C", "2i", 0.3582, 0.3398, 0.2354], ["C", "2i", 0.4587, 0.6368, 0.3114], ["C", "2i", 0.4628, 0.4779, 0.1774], ["O", "2i", 0.0629, 0.0524, 0.3779], ["O", "2i", 0.1988, 0.2088, 0.5002], ["Cl", "2i", 0.089, 0.0393, 0.8159], ["Cl", "2i", 0.4194, 0.2225, 0.002]]}}, "values": {"formation_energy_eV_per_atom": -0.657, "energy_above_hull_meV_per_atom": 183, "cohesive_energy_eV_per_atom": 4.77, "band_gap_eV": 1.28, "gap_is_direct": true, "least_direct_gap_eV": 1.28, "density_g_per_cm3": 1.88, "volume_Å3_per_atom": 10.61, "magnetic_order": "antiferromagnetic", "kind_of_order_is_decided_in_this_method": true, "net_moment_μB_per_formula_unit": 0.0, "covalent_groups_of_non_metals_per_formula_unit": {"C5H7BNO2": 2}, "dimensions_of_bonding": 1, "is_polar": false, "nearest_neighbours_Å": {"H–O": 0.98, "N–H": 1.03, "H–C": 1.08, "B–O": 1.35, "C–C": 1.38, "H–Cl": 2.07, "Mn–Cl": 2.48}, "neighbours": {"N": "1 H at 1.03 Å and 2 C at 1.34 Å (C–N–C 123°)", "H1": "1 O at 0.99 Å, facing 1 Cl at 2.07 Å (O–H···Cl 160°)", "H2": "1 O at 0.98 Å, facing 1 O at 1.75 Å (O–H···O 177°)", "H3, H4, H6 and H7": "1 C at 1.08 Å", "H5": "1 N at 1.03 Å, facing 1 Cl at 2.39 Å (N–H···Cl 137°)", "Mn": "6 Cl (2 at 2.48, 2 at 2.56 and 2 at 2.58 Å) [MnCl₆ octahedron, angles 87 to 93°]", "B": "2 O at 1.35 and 1.37 Å (120° apart) and 1 C at 1.58 Å", "C1": "2 C at 1.40 Å (118° apart) and 1 B at 1.58 Å", "C2 and C3": "1 H at 1.08 Å and 2 C at 1.38 to 1.40 Å (C–C–C 120 to 121°)", "C4 and C5": "1 H at 1.08 Å, 1 N at 1.34 Å and 1 C at 1.38 Å (N–C–C 119 to 120°)", "O1 and O2": "1 H at 0.98 to 0.99 Å and 1 B at 1.35 to 1.37 Å", "Cl1": "1 H at 2.07 Å (bonded to another atom) and 1 Mn at 2.56 Å", "Cl2": "1 H at 2.45 Å (bonded to another atom) and 2 Mn at 2.48 and 2.58 Å (Mn–Cl–Mn 93°)"}, "shortest_distances_of_other_pairs_Å": {"Mn–Mn": 3.68}, "lowest_mixture_of_other_formulas": [{"formula": "NH4MnCl3", "space_group": "P2_1/c", "share_of_atoms": 0.243, "formation_energy_eV_per_atom": -1.03, "structure_is_from": "Alexandria"}, {"formula": "C", "share_of_atoms": 0.243}, {"formula": "HBO2", "space_group": "P2_1/c", "share_of_atoms": 0.216, "formation_energy_eV_per_atom": -2.038, "structure_is_from": "the Materials Project"}, {"formula": "NH4Cl", "space_group": "P-43m", "share_of_atoms": 0.162, "formation_energy_eV_per_atom": -0.706, "structure_is_from": "the Materials Project"}, {"formula": "CH4", "space_group": "I-43m", "share_of_atoms": 0.135, "formation_energy_eV_per_atom": -0.258, "structure_is_from": "the Materials Project"}], "energy_above_that_mixture_meV_per_atom": 183}, "measured": ["Measured at 100 K: a = 3.728 Å, b = 7.885 Å, c = 14.104 Å, α = 84.92°, β = 82.68° and γ = 81.80° (Yahsi et al., Crystal Growth & Design, 2015; COD 4512919). The relaxed volume is 3.3% smaller. In the measured cell, the relaxed fractional coordinates put every atom but H within 0.09 Å of its measured place, and every H within 0.23 Å. A measured place of H is often rough, above all where it was found with X-rays, which hardly see H and put it too near the atom that it is bonded to.", "Measured: volume 10.97 Å³/atom (100 K, diffraction)."], "notes_on_the_results": {"notes": ["DFT reaches this structure both by itself and after a learned potential has taken the relaxation's first steps. No distortion of lower symmetry was looked for, except any that an order of spins or orbitals brings, so the crystal may be unstable against one.", "Through its 6 Cl, Mn shares edges with 2 Mn. That count leaves out N, B, C and O.", "The strongest bonds, judged by their lengths, form chains and separate C₅H₇BO₂N groups, and the shortest contact between those is H–O at 1.75 Å. That joins two of one kind of part, and not parts of different kinds. Between atoms other than H it is O–O at 2.73 Å.", "The formation energy is relative to N₂ molecules, H₂ molecules, antiferromagnetic δ-Mn (lower in r²SCAN+rVV10 than its usual form), α-rhombohedral B, graphite, O₂ molecules and Cl₂ molecules."]}, "run_times": {"relaxation_and_ground_state": ["The learned potential PET-OMat, first guess at the structure, which DFT may not use (37 atoms): 16 s on 4 vCPUs (AMD EPYC).", "r²SCAN+rVV10 single point, 17 runs (spin-polarised): from 8 s (37 atoms, 32 k-points, light settings) to 78 s (37 atoms, 144 k-points) on 16 vCPUs (AMD EPYC), summing to 6.1 min.", "r²SCAN+rVV10 relaxation, 7 runs (spin-polarised): from 13 s (37 atoms, 24 k-points, 2 steps) to 2.7 min (148 atoms, 36 k-points, 5 steps) on 16 vCPUs (AMD EPYC), summing to 8.2 min.", "r²SCAN+rVV10 single point with band energies, 2 runs (148 atoms, 36 k-points, spin-polarised): 3.1 min (bands at 38 k-points) and 5.3 min (bands at 79 k-points) on 16 vCPUs (AMD EPYC).", "Together these used 6.1 vCPU-hours."]}}